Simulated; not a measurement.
{"formula": "La5RhZn2", "space_group": "Pbam", "property": "relaxed structure and formation energy", "method": {"name": "r²SCAN", "program": "dft", "known_error": "On alloys and other crystals with few anions or none in our tests, it missed measured formation enthalpies by 0.05 eV per atom and volumes by 1.5% on average. Its competing phases and elements may have used any of our builds. Put on one zero, their energies agreed within 0.13 meV per atom in nine of ten, but about one magnetic run in fifty ended in another state."}, "notes": ["The hull is built from a list of measured and predicted phases of these elements, in the same method. Most of those were relaxed by a learned potential and then loosely by DFT, which in a few left the potential's cell as it was.", "In our tests the cohesive energies of 22 transition metals missed by 0.4 eV per atom on average, and a compound carries its elements' errors in proportion.", "The states at the Fermi level are averaged over about 0.1 eV.", "A label such as La1 counts that element's sites, in the structure's order.", "The formation energy is relative to double hcp La, fcc Rh and hcp Zn.", "Our list of phases has no other structure of this formula, so none was compared."], "values": {"formation_energy_eV_per_atom": -0.38, "energy_above_hull_meV_per_atom": 29, "cohesive_energy_eV_per_atom": 3.88, "band_gap_eV": 0.0, "states_at_fermi_level_per_eV_per_atom": 1.0, "unenhanced_sommerfeld_coefficient_mJ_per_K2_per_mol_of_atoms": 2.35, "density_g_per_cm3": 6.54, "volume_Å3_per_atom": 29.47, "magnetic_order": "none", "dimensions_of_bonding": 3, "is_polar": false, "nearest_neighbours_Å": {"La–Rh": 2.64, "La–Zn": 3.11}, "neighbours": {"La1": "4 Zn at 3.11 Å and 8 La (2 at 3.67, 2 at 3.70 and 4 at 3.77 Å)", "La2": "1 Rh at 2.64 Å, 4 Zn (2 at 3.44 and 2 at 3.51 Å) and 6 La at 3.67 to 3.85 Å", "La3": "2 Rh at 3.06 Å, 3 Zn (1 at 3.14, 1 at 3.23 and 1 at 3.52 Å) and 7 La at 3.55 to 3.85 Å", "Rh": "6 La (2 at 2.64 and 4 at 3.06 Å, the nearest two 180° apart) [octahedron, uneven bonds, angles 71 to 109°]", "Zn": "9 La at 3.11 to 3.52 Å"}, "shortest_distances_of_other_pairs_Å": {"Zn–Zn": 3.7}, "lowest_mixture_of_other_formulas": [{"formula": "La7Rh3", "space_group": "P6_3mc", "share_of_atoms": 0.417, "formation_energy_eV_per_atom": -0.572, "structure_is_from": "the Materials Project"}, {"formula": "LaZn", "space_group": "Pm-3m", "share_of_atoms": 0.333, "formation_energy_eV_per_atom": -0.329, "structure_is_from": "the Materials Project"}, {"formula": "La2Zn", "space_group": "I4/mmm", "share_of_atoms": 0.25, "formation_energy_eV_per_atom": -0.242, "structure_is_by_analogy": true}], "energy_above_that_mixture_meV_per_atom": 29}, "structure": {"cell": {"a": 8.073, "b": 11.692, "c": 4.995}, "sites": [["La", "2a", 0, 0, 0], ["La", "4g", 0.1508, 0.2993, 0], ["La", "4h", 0.1758, 0.5911, 0.5], ["Rh", "2c", 0, 0.5, 0], ["Zn", "4h", 0.0659, 0.8486, 0.5]], "relaxed_in": "r²SCAN", "before_relaxation": {"source": "a calculated one from the Alexandria database", "space_group": "Pbam", "cell": {"a": 8.087, "b": 11.816, "c": 4.946}, "sites": [["La", "2a", 0, 0, 0], ["La", "4g", 0.1468, 0.2951, 0], ["La", "4h", 0.1818, 0.5832, 0.5], ["Rh", "2c", 0, 0.5, 0], ["Zn", "4h", 0.0707, 0.8421, 0.5]]}}, "notes_on_the_results": {"notes": ["DFT reaches this structure both by itself and after a learned potential has taken the relaxation's first steps. No distortion of lower symmetry was looked for, except any that an order of spins or orbitals brings, so the crystal may be unstable against one.", "No lower state came from starting with parallel or opposed spins."]}, "run_times": {"relaxation_and_ground_state": ["The learned potential PET-MAD, first guess at the structure, which DFT may not use (16 atoms): 16 s on 4 vCPUs (Intel Xeon).", "r²SCAN single point, 4 runs (16 atoms): from 32 s (105 k-points, light settings) to 1.9 min (30 k-points, spin-polarised) on 4 vCPUs (Intel Xeon), summing to 4.1 min.", "r²SCAN single point, 18 runs: from 11 s (16 atoms, 105 k-points, spin-polarised, light settings) to 67 s (32 atoms, 48 k-points, spin-polarised, light settings) on 16 vCPUs, summing to 11 min.", "r²SCAN relaxation, 4 runs (16 atoms): from 10 s (36 k-points, 6 steps) to 69 s (108 k-points, spin-polarised, 9 steps) on 16 vCPUs (AMD EPYC), summing to 2.6 min.", "r²SCAN single point with band energies (16 atoms, 108 k-points, bands at 108 k-points): 93 s on 16 vCPUs (Intel Xeon).", "Together these used 4.2 vCPU-hours."]}}